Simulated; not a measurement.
{"formula": "BaLuCuS3", "space_group": "Cmcm", "property": "refractive index and optical absorption", "method": {"name": "r²SCAN by independent particles, moved to HSE06's gap, without excitons, local fields, phonons or spin–orbit coupling", "program": "dft", "known_error": "In our tests on 54 crystals with direct gaps over 1.2 eV, it missed the refractive index measured below the gap by 3% on average, while Abbe numbers were about a quarter too high, and absorption near the edge was often only half the measured."}, "notes": ["The onsets share the error of HSE06's gap. In our tests on 80 compounds of Cu or Ag, HSE06 missed the measured gap by 0.35 eV on average, and was usually too narrow.", "Coordinates of k are in the reciprocal axes of the conventional cell.", "The remaining notes are on the crystal's structure and ground state.", "r²SCAN puts Cu's and Ag's filled d levels too high, so such a compound's gap is typically 0.6 to 1.1 eV too narrow, and can close."], "values": {"refractive_index_at_long_wavelengths": 2.43, "electronic_permittivity": 5.89, "refractive_index_at_589_nm": 2.56, "refractive_index_at_589_nm_by_polarisation": {"along a": 2.59, "along b": 2.51, "along c": 2.58}, "birefringence_at_long_wavelengths": 0.068, "birefringence_at_589_nm": 0.076, "abbe_number": null, "onset_of_direct_absorption_at_1_per_μm_eV": 2.77, "onset_above_band_gap_eV": 0.7, "onset_of_direct_absorption_at_10_per_μm_eV": 4.04, "direct_absorption_at_589_nm_per_μm": 0, "efficiency_of_an_ideal_solar_cell_0.5_μm_thick_by_direct_absorption_percent": 5.7}, "structure": {"cell": {"a": 3.96, "b": 13.504, "c": 10.054}, "sites": [["Ba", "4c", 0, 0.2563, 0.25], ["Lu", "4a", 0, 0, 0], ["Cu", "4c", 0, 0.5328, 0.25], ["S", "4c", 0, 0.9359, 0.25], ["S", "8f", 0, 0.3703, 0.5597]], "relaxed_in": "r²SCAN", "starting_structure": "a calculated one, made by putting other elements into a structure from the Materials Project or the Crystallography Open Database and relaxing it with the learned potential PET-OMat"}, "ground_state": {"method": "r²SCAN", "program": "dft", "energy_above_hull_meV_per_atom": 0, "magnetic_order": "none"}, "notes_on_the_results": {"notes": ["Every transition is moved up by 0.77 eV, which makes the least direct gap 2.32 eV, as in HSE06. The band gap in HSE06 is 2.07 eV, and without phonons nothing is absorbed between the two.", "The transition across r²SCAN's least direct gap, at the zone-boundary point k = (0, 1, 0), is forbidden or nearly so: its Kane energy 2|p|²/m is under 0.01 eV. The first transition at that point whose mean Kane energy is 1 eV or more lies 1.87 eV higher.", "Direct absorption that is under 1 per μm, but can still matter in a thick piece, begins at the least direct gap of 2.32 eV.", "Some polarisation reaches 1 per μm at 2.73 eV, and at 3.26 eV all of them do, a spread of 0.54 eV. By axis, it is first reached at 2.84 eV along a, 2.73 eV along b and 3.26 eV along c.", "Up to 9 eV, the mean ε₂, smoothed by 0.1 eV, has peaks of 11 at 4.7 eV and 7.9 at 8.1 eV.", "The mean index rises by 0.1211 from 656 to 486 nm, for an Abbe number of 12.9, which doesn't count, since the crystal absorbs at or near those wavelengths.", "Sunlight (AM1.5G) offers 13.1 mA/cm² above the band gap of 2.07 eV, of which a film 500 nm thick on a mirror, with no reflection at its front, absorbs 3.6 by direct transitions. With only the radiative loss of a perfect absorber with that gap, a film's efficiency would be 5.7%."]}, "run_times": {"this_property": ["HSE06 single point with band energies (12 atoms, 81 k-points, bands at 4 k-points): 28 s on 16 vCPUs (AMD EPYC).", "r²SCAN single point with independent-particle optics (12 atoms, 80 k-points, 40-point k-mesh for the optics, 143 bands, k·p interpolation between the k-points): 58 s on 4 vCPUs (AMD EPYC).", "r²SCAN single point with independent-particle optics (12 atoms, 80 k-points, 1 k-point for the optics, 41 empty bands): 23 s on 4 vCPUs (AMD EPYC).", "Together these used 13 vCPU-minutes."]}}